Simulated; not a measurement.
{"formula": "Zr2Zn16Ga", "space_group": "R3m", "property": "orbital make-up of the electronic states", "method": {"name": "r²SCAN, with Löwdin's projections of the states", "program": "our DFT code", "known_error": "In our tests on 61 crystals, our DFT code and VASP agreed within 0.05 eV on a centre and 1 point on a share nine times in ten, but another choice of orbitals often changes a share by 10 to 60% of itself, and typically moves a centre by 0.1 eV, or by 0.3 for an early metal's d and 0.7 for a metal's p."}, "notes": ["Our DFT code projects the states on free atoms' orbitals, made orthogonal by Löwdin's method, and our own script averages over energy, so counts and shares are approximate.", "A shell's centre is the mean energy of the middle 80% of its filled states, over all its element's atoms, and its marks are the means around their 10% and 90% points. Its count includes its share of the bonds, so a formally empty shell has one too.", "In our tests against measurement (in arXiv:1505.05245 and arXiv:2007.11150), r²SCAN put the d states of Zn and Cd 1.6 to 3.2 eV too high.", "Energies are from the Fermi level, and states are counted down to −17 eV. A shell may have gaps between its marks, so its centre is a mean and needn't be a level. Weight in a distant band can pull a mark far out, and the centre too.", "Densities of states are of both spins, and are converged to about 5%, except beside narrow peaks and in dips. Those at the Fermi level are averaged over about 0.1 eV, so beside a steep edge they take in its tail."], "caution": "Some of these results are doubtful; see the notes after them.", "values": {"filled_shells": {"Zr 4d": {"electrons_per_atom": 3.8, "centre_eV": -2.15, "lower_mark_eV": -6.2, "upper_mark_eV": -0.4}, "Zn 3d": {"electrons_per_atom": 10.0, "centre_eV": -8.18, "lower_mark_eV": -8.9, "upper_mark_eV": -7.5}, "Ga 4s": {"electrons_per_atom": 1.6, "centre_eV": -7.13, "lower_mark_eV": -10.6, "upper_mark_eV": -3.1}, "Ga 4p": {"electrons_per_atom": 3.5, "centre_eV": -3.98, "lower_mark_eV": -8.9, "upper_mark_eV": -1.2}}, "states_at_the_fermi_level_per_eV_per_atom": 0.22, "mean_states_per_eV_per_atom_in_ranges_from_the_fermi_level": {"−1.5 to 0 eV": 0.26, "−0.3 to 0 eV": 0.22, "0 to 0.3 eV": 0.25, "0 to 1.5 eV": 0.37}, "shares_at_the_fermi_level_percent": {"Zr 4d": 47, "Ga 4p": 4, "Zn 3d": 2, "Ga 4s": 1, "the rest": 45}, "states_at_the_fermi_level_per_eV_per_atom_of_its_element": {"Zr 4d": 0.98, "Zn 3d": 0.006, "Ga 4s": 0.035, "Ga 4p": 0.16}}, "structure": {"cell": {"a": 8.754, "c": 12.728}, "sites": [["Zr", "3a", 0, 0, -0.0004], ["Zr", "3a", 0, 0, 0.3334], ["Zn", "3a", 0, 0, 0.5682], ["Zn", "9b", 0.1614, 0.8386, 0.1533], ["Zn", "9b", 0.1642, 0.8358, 0.4996], ["Zn", "9b", 0.1745, 0.8255, 0.8461], ["Zn", "18c", 0, 0.3088, 0.6662], ["Ga", "3a", 0, 0, 0.7687]], "relaxed_in": "r²SCAN", "starting_structure": "a calculated one from the Alexandria database"}, "ground_state": {"method": "r²SCAN", "program": "our DFT code", "energy_above_hull_meV_per_atom": 31, "magnetic_order": "none"}, "notes_on_the_results": {"notes": ["Within 1.5 eV of the Fermi level the density of states, per eV and atom and averaged over about 0.1 eV, is highest (0.58) at +1.35 eV. Within 1.5 eV of the Fermi level it is lowest (0.18) at −0.55 eV.", "The rest of the states lies in shells that aren't named, such as most elements' outer s, or in no orbital, as between the atoms. At the Fermi level it is so large that the named shells are a poor description. Most metals' empty p shells aren't projected on, so their neighbours' counts and shares take in part of that weight."]}, "run_times": {"this_property": ["Our DFT code, r²SCAN single point with density of states (19 atoms, 6×6×6 k-mesh, 10×10×10 k-mesh for the density of states): 52 s on 16 vCPUs (AMD EPYC)."]}}